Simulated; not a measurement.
{"formula": "AgZr2TeO8", "space_group": "C2/m", "property": "orbital make-up of the electronic states", "method": {"name": "r²SCAN, with Löwdin's projections of the states", "program": "our DFT code", "known_error": "In our tests on 61 crystals, our DFT code and VASP agreed within 0.05 eV on a centre and 1 point on a share nine times in ten, but another choice of orbitals often changes a share by 10 to 60% of itself, and typically moves a centre by 0.1 eV, or by 0.3 for an early metal's d and 0.7 for a metal's p."}, "notes": ["Our DFT code projects the states on free atoms' orbitals, made orthogonal by Löwdin's method, and our own script averages over energy, so counts and shares are approximate.", "A shell's centre is the mean energy of the middle 80% of its filled states, over all its element's atoms, and its marks are the means around their 10% and 90% points. Its count includes its share of the bonds, so a formally empty shell has one too.", "What a shell has below the lowest energy that is counted, as in the 2s bands of N, O and F, is left out, so its count can be short.", "Energies are from the valence-band top, and states are counted down to −12 eV, or −17 for Te 5s. A shell may have gaps between its marks, so its centre is a mean and needn't be a level. Weight in a distant band can pull a mark far out, and the centre too.", "The shares of the highest filled and the lowest empty state are means over any states that are degenerate with them. Those within 0.3 eV can differ, since a flatter band nearby can outweigh that state.", "The rest of the states lies in shells that aren't named, such as most elements' outer s, or in no orbital, as between the atoms. Most metals' empty p shells aren't projected on, so their neighbours' counts and shares take in part of that weight.", "These states are calculated without spin–orbit coupling, which would split Te 5p.", "The remaining notes are on the crystal's structure and ground state.", "r²SCAN can choose the wrong magnetic order, or give one to a crystal that really has none."], "caution": "The crystal's structure or ground state is in some doubt; see the notes after the results.", "values": {"filled_shells": {"Ag 4d": {"electrons_per_atom": 9.4, "centre_eV": -3.0, "lower_mark_eV": -5.1, "upper_mark_eV": -0.8}, "Zr 4d": {"electrons_per_atom": 1.7, "centre_eV": -4.05, "lower_mark_eV": -6.4, "upper_mark_eV": -1.9}, "Te 5s": {"electrons_per_atom": 0.6, "centre_eV": -10.27, "lower_mark_eV": -10.5, "upper_mark_eV": -9.8}, "Te 5p": {"electrons_per_atom": 1.2, "centre_eV": -6.43, "lower_mark_eV": -7.0, "upper_mark_eV": -4.5}, "O 2p": {"electrons_per_atom": 5.0, "centre_eV": -3.25, "lower_mark_eV": -6.1, "upper_mark_eV": -1.3}}, "shares_within_0.3_eV_of_the_valence_band_top_percent": {"O 2p": 53, "Ag 4d": 38, "Zr 4d": 4, "the rest": 4}, "shares_within_0.3_eV_of_the_conduction_band_bottom_percent": {"Ag 4d": 46, "O 2p": 42, "Zr 4d": 6, "the rest": 6}, "shares_of_the_highest_filled_state_percent": {"O 2p": 58, "Ag 4d": 37, "Zr 4d": 2, "the rest": 3}, "shares_of_the_lowest_empty_state_percent": {"Ag 4d": 47, "O 2p": 37, "Zr 4d": 8, "Te 5s": 1, "the rest": 8}}, "structure": {"cell": {"a": 6.75, "b": 6.682, "c": 6.663, "beta": 91.51}, "sites": [["Ag", "2a", 0, 0, 0], ["Zr", "4i", 0.4961, 0, 0.2448], ["Te", "2c", 0, 0, 0.5], ["O", "4g", 0, 0.3131, 0], ["O", "4h", 0, 0.2904, 0.5], ["O", "4i", 0.1881, 0, 0.2861], ["O", "4i", 0.2029, 0, 0.7029]], "relaxed_in": "r²SCAN", "starting_structure": "a calculated one from the Alexandria database"}, "ground_state": {"method": "r²SCAN", "program": "our DFT code", "energy_above_hull_meV_per_atom": 38, "magnetic_order": "antiferromagnetic"}, "notes_on_the_results": {"notes": ["The remaining notes are on the crystal's structure and ground state.", "Without a U, the gap in r²SCAN of a compound with moments on an open d shell can be several times too narrow."]}, "run_times": {"this_property": ["Our DFT code, r²SCAN single point with density of states (24 atoms, 96 k-points, 672-point k-mesh for the density of states, spin-polarised): 1.7 min on 16 vCPUs (AMD EPYC)."]}}